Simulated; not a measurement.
{"formula": "Fr2YbF4", "space_group": "I4/mmm", "property": "plasma frequency and Fermi velocity", "method": {"name": "r²SCAN", "program": "The DFT code and BoltzTraP2 26.3.1", "known_error": "In our tests on 28 metals, its plasma frequencies missed the measured ones by 13% in the median and were mostly too high, most of all in the magnets Fe and FeSn, at 1.7 and 2.6 times the measured."}, "notes": ["BoltzTraP2 interpolated the bands from 5397 irreducible k-points. The sums over the Fermi surface are at 300 K, without spin–orbit coupling. The plasma frequency is Drude's, unscreened. All electrons are taken to have one mean free path λ, which isn't calculated. Correlations that make electrons heavier are left out.", "These are the figures of the magnetic order that is given, and can change much with that order.", "The remaining notes are on the crystal's structure and ground state.", "Nearly all the compounds of Fr from which the hull is built are copies of like elements' compounds, so a missing competing phase is likelier than usual.", "r²SCAN binds trivalent Yb too weakly, by about 0.6 eV for each Yb atom beyond its usual error, and divalent YbCl₂ by 0.4, in our tests against measurement.", "r²SCAN can give a metal moments that are too large, or that the real one lacks, and can choose the wrong order."], "caution": "Some of these results are doubtful; see the notes after them.", "structure": {"cell": {"a": 4.587, "c": 15.45}, "sites": [["Fr", "4e", 0, 0, 0.3486], ["Yb", "2a", 0, 0, 0], ["F", "4c", 0, 0.5, 0], ["F", "4e", 0, 0, 0.147]], "relaxed_in": "r²SCAN", "starting_structure": "a guess, made by putting other elements into another crystal's structure, with its cell estimated from like compounds, by learned potentials and a fit to DFT's volumes"}, "values": {"plasma_frequency_eV": 1.37, "rms_fermi_velocity_1e5_m_per_s": 1.56, "resistivity_times_mean_free_path_1e-16_ohm_m2": 109, "lowest_plasma_frequency_eV": 1.29, "highest_plasma_frequency_eV": 1.41, "resistivity_times_mean_free_path_along_best_axis_1e-16_ohm_m2": 95.8, "resistivity_times_mean_free_path_along_worst_axis_1e-16_ohm_m2": 150, "spin_polarisation_of_current_percent": 10}, "ground_state": {"method": "r²SCAN", "program": "dft", "energy_above_hull_meV_per_atom": 0, "magnetic_order": "ferromagnetic", "kind_of_order_is_decided_in_this_method": false}, "notes_on_the_results": {"notes": ["The plasma frequency is 1.41 eV in the ab plane and 1.29 along c, with a root mean square of 1.37.", "The resistivity times λ is 95.8 × 10⁻¹⁶ Ω m² in the ab plane and 150 along c, with a harmonic mean of 109.", "The mean plasma frequency is 1.02 eV for the majority spin and 0.92 eV for the minority spin, which add in squares. In these sums the two spins have 0.02 and 0.66 states per eV and atom, with root-mean-square velocities of 6.21 and 1.07 × 10⁵ m/s. With one relaxation time, the current's spin polarisation is 10%, in favour of the majority spin.", "r²SCAN puts ytterbium's filled 4f states too high, so the real crystal may be a semiconductor, with no Fermi surface.", "The remaining notes are on the crystal's structure and ground state.", "The magnetic order is undecided, since no order with opposed spins was tried.", "r²SCAN puts ytterbium's filled 4f states too high, which often closes a gap, and then makes its magnetic order unreliable. In that functional the crystal's electrons nearly fill whole bands, so the real one may well be a semiconductor.", "Its moment on Yb probably comes from its 4f states lying too high, since divalent Yb has none."]}, "run_times": {"this_property": ["r²SCAN single point with band energies, 14 runs (7 atoms, 576 k-points, spin-polarised): from 49 s (bands at 320 k-points) to 3.0 min (bands at 1,799 k-points) on 16 vCPUs (Intel Xeon), summing to 23 min.", "BoltzTraP2, band interpolation and Boltzmann transport, 5 runs (7 atoms, 16 bands): from 10 s (117 irreducible k-points) to 37 s (2,044 irreducible k-points) on 4 vCPUs (Intel Xeon), summing to 82 s.", "BoltzTraP2, band interpolation and Boltzmann transport (7 atoms, 16 bands, 5,397 irreducible k-points): 2.4 min on 32 vCPUs (AMD EPYC).", "Together these used 7.6 vCPU-hours."]}}